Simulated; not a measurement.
{"material": "amorphous Y₀.₉La₀.₁O₁.₅ on GaN", "family": "amorphous insulators on GaN and silicon carbide", "design": {"channel": "GaN", "host": "Y", "guest": "La", "share": 0.1, "nitrogen": 0}, "what": "one cell of amorphous Y₀.₉La₀.₁O₁.₅", "formula": "La4Y36O60", "method": "Quenched from the melt with the learned potential PET-MAD, which also gave the vibrations, and relaxed with its cell in r²SCAN (our DFT code). The gap with vibrations is from one snapshot, so its difference from the gap at rest is noisy. A gap is at Γ. It passes over one filled level for every 20 anions, and up to as many empty ones that are spread over fewer than ten atoms. The optical permittivity is from r²SCAN in VASP.", "check_against_measurements": {"summary": "Barriers for holes were compared with 18 photoemission values from three groups, mostly of simple oxides on GaN. A change of insulator within one group's values was 0.63 eV off, against 1.03 eV for predicting no change, but among the metal oxides alone it was hardly better than predicting no change. Barriers for electrons failed the same check (1.6 eV off, no better than no change), and oxynitrides, the interface's own dipole and the other properties are unchecked.", "properties": {"barrier for holes": {"bar": "missed, with an error in a change of 0.63 eV, where 0.5 was allowed and predicting no change gives 1.03", "least_change_taken_as_resolved": "0.65 eV"}}, "failed": {"barrier for electrons": "an error in a change of 1.63 eV, against a bar of 0.50 and 1.60 for predicting no change"}}, "known_limit": "Against 12 measured cases on GaN and SiC, ten of this method's conduction edges were within about 0.8 eV, as often high as low. MgO's was about 3 eV too low, and that of an oxide of Al and Ti 1.5 eV too high. So a change in the barrier for electrons between insulators was no better than predicting none.", "caveats": ["By our own rule, a cell is partly crystallised if its cations' strongest Bragg peak is over half a perfect crystal's. Glassy ones have 0.15 to 0.4 of it, and some lie between.", "The hybrid's gaps of these glasses can miss those of real films by about 2 eV either way. Silica's is 9.9 eV against a measured 8.9 (Afanas'ev and Stesmans, 2000), and MgO's barriers on GaN are 2.3 eV for holes and 0.1 for electrons, against a measured 1.2 and 2.8 (Supardan and colleagues, 2019)."], "quench_ps": 14.7, "partly_crystallised": false, "density_g_cm3": 5.148, "optical_permittivity_zz": 3.861, "gap_ev": {"r2scan": 4.084, "hse06": 5.081, "dielectric_dependent_pbe0": 5.895, "dielectric_dependent_pbe0_with_vibrations": 5.666}, "cations": {"La": {"anions_around": 6.5, "median_bond_angstrom": 2.461}, "Y": {"anions_around": 6.0, "median_bond_angstrom": 2.288}}, "largest_force_left_ev_angstrom": 0.054, "structure_from_learned_potential": {"lattice_angstrom": [[11.514, 0.0, 0.0], [0.0, 11.514, 0.0], [0.0, 0.0, 11.514]], "sites_fractional": [["O", 0.9625, 0.8467, 0.9751], ["Y", 0.3599, 0.0834, 0.105], ["Y", 0.8411, 0.0517, 0.48], ["Y", 0.9071, 0.511, 0.3782], ["O", 0.8997, 0.9346, 0.6325], ["O", 0.2278, 0.2144, 0.3956], ["O", 0.4222, 0.6892, 0.9812], ["Y", 0.1005, 0.9671, 0.3305], ["Y", 0.2157, 0.723, 0.8185], ["Y", 0.5168, 0.7343, 0.8173], ["O", 0.4825, 0.4177, 0.0078], ["O", 0.8404, 0.3613, 0.4707], ["Y", 0.0711, 0.0214, 0.6623], ["Y", 0.3764, 0.2853, 0.923], ["O", 0.7069, 0.1789, 0.5837], ["O", 0.5302, 0.3976, 0.2983], ["O", 0.9608, 0.347, 0.8236], ["O", 0.1906, 0.9785, 0.4941], ["Y", 0.3378, 0.3472, 0.3257], ["O", 0.2043, 0.9956, 0.1689], ["Y", 0.586, 0.0044, 0.2918], ["La", 0.8108, 0.8677, 0.8202], ["O", 0.4897, 0.7412, 0.4832], ["O", 0.3751, 0.6453, 0.2171], ["O", 0.6489, 0.7998, 0.691], ["Y", 0.0603, 0.2733, 0.454], ["O", 0.2386, 0.8919, 0.9382], ["Y", 0.846, 0.3051, 0.657], ["O", 0.1367, 0.3427, 0.626], ["Y", 0.9342, 0.5444, 0.817], ["O", 0.6625, 0.6337, 0.2475], ["O", 0.9198, 0.3979, 0.2208], ["Y", 0.7101, 0.6251, 0.6195], ["O", 0.7352, 0.3447, 0.0641], ["O", 0.6278, 0.8387, 0.9362], ["O", 0.4791, 0.3261, 0.7659], ["O", 0.7915, 0.4814, 0.71], ["Y", 0.3299, 0.5325, 0.0535], ["O", 0.7277, 0.28, 0.8077], ["O", 0.0816, 0.6065, 0.7283], ["O", 0.7258, 0.0537, 0.8476], ["Y", 0.1723, 0.5228, 0.5881], ["Y", 0.6377, 0.3068, 0.4468], ["O", 0.4484, 0.2851, 0.5007], ["Y", 0.5658, 0.3029, 0.145], ["O", 0.1325, 0.8419, 0.69], ["La", 0.2964, 0.8056, 0.5482], ["O", 0.5617, 0.5701, 0.7376], ["O", 0.9432, 0.8846, 0.3983], ["La", 0.6399, 0.4457, 0.8731], ["O", 0.9526, 0.5406, 0.0107], ["O", 0.4489, 0.9982, 0.4239], ["Y", 0.0198, 0.7102, 0.0856], ["O", 0.9052, 0.6513, 0.2295], ["O", 0.9682, 0.1663, 0.5812], ["O", 0.6995, 0.9268, 0.4323], ["O", 0.3183, 0.5959, 0.6864], ["O", 0.5478, 0.1189, 0.1478], ["O", 0.8658, 0.7018, 0.7237], ["Y", 0.3433, 0.1232, 0.5271], ["O", 0.0818, 0.4698, 0.417], ["O", 0.6915, 0.6082, 0.9896], ["O", 0.1435, 0.7722, 0.2268], ["O", 0.455, 0.9071, 0.1335], ["O", 0.6885, 0.8789, 0.185], ["Y", 0.3416, 0.0083, 0.8155], ["Y", 0.5616, 0.9017, 0.5575], ["Y", 0.1275, 0.2638, 0.7997], ["Y", 0.068, 0.3946, 0.077], ["O", 0.0084, 0.103, 0.8304], ["Y", 0.9775, 0.766, 0.5778], ["Y", 0.8594, 0.2109, 0.2067], ["O", 0.1862, 0.656, 0.0044], ["Y", 0.7914, 0.5247, 0.1233], ["O", 0.3728, 0.8286, 0.7394], ["Y", 0.597, 0.1575, 0.7461], ["O", 0.2166, 0.3907, 0.9349], ["O", 0.6005, 0.4954, 0.5103], ["Y", 0.8533, 0.1969, 0.9221], ["Y", 0.5108, 0.5914, 0.3618], ["O", 0.8366, 0.6643, 0.4751], ["Y", 0.2015, 0.6089, 0.3174], ["O", 0.3684, 0.2672, 0.1461], ["O", 0.7034, 0.1734, 0.3226], ["O", 0.208, 0.4602, 0.1949], ["O", 0.8045, 0.0902, 0.0715], ["O", 0.0019, 0.2221, 0.0593], ["O", 0.2475, 0.1386, 0.9444], ["Y", 0.2956, 0.8078, 0.1048], ["O", 0.48, 0.1082, 0.9174], ["O", 0.4695, 0.0393, 0.6632], ["O", 0.3332, 0.5136, 0.439], ["Y", 0.448, 0.4608, 0.6244], ["Y", 0.5822, 0.7396, 0.0968], ["La", 0.0768, 0.0198, 0.0039], ["O", 0.2357, 0.1193, 0.7004], ["Y", 0.7941, 0.7846, 0.321], ["O", 0.1433, 0.6941, 0.4852], ["O", 0.9742, 0.1238, 0.3385], ["Y", 0.6388, 0.01, 0.0167]]}, "structure_after_r2scan": {"lattice_angstrom": [[11.423, 0.252, 0.072], [0.252, 11.529, -0.109], [0.072, -0.109, 11.558]], "sites_fractional": [["O", 0.9721, 0.8369, 0.9646], ["Y", 0.3602, 0.0844, 0.1032], ["Y", 0.8385, 0.0552, 0.4747], ["Y", 0.905, 0.5076, 0.3786], ["O", 0.892, 0.9411, 0.6296], ["O", 0.2303, 0.2137, 0.3932], ["O", 0.4348, 0.6866, 0.9863], ["Y", 0.103, 0.9623, 0.3293], ["Y", 0.2046, 0.7259, 0.8205], ["Y", 0.5162, 0.7432, 0.8187], ["O", 0.4841, 0.4158, 0.0107], ["O", 0.8424, 0.3593, 0.4703], ["Y", 0.0681, 0.0195, 0.6606], ["Y", 0.3764, 0.2863, 0.9264], ["O", 0.7049, 0.1835, 0.5835], ["O", 0.5296, 0.3965, 0.298], ["O", 0.9547, 0.347, 0.8242], ["O", 0.1896, 0.9724, 0.4946], ["Y", 0.337, 0.3481, 0.33], ["O", 0.2059, 0.9961, 0.1673], ["Y", 0.5866, 0.0055, 0.2913], ["La", 0.8152, 0.8695, 0.8131], ["O", 0.4909, 0.7415, 0.4813], ["O", 0.3705, 0.6468, 0.2217], ["O", 0.6462, 0.8021, 0.69], ["Y", 0.0582, 0.2704, 0.4547], ["O", 0.2443, 0.8947, 0.939], ["Y", 0.8433, 0.3059, 0.658], ["O", 0.1362, 0.3386, 0.6259], ["Y", 0.9252, 0.5463, 0.8253], ["O", 0.6636, 0.6306, 0.2415], ["O", 0.9214, 0.3932, 0.2224], ["Y", 0.7069, 0.6253, 0.618], ["O", 0.7399, 0.3397, 0.0643], ["O", 0.6328, 0.8406, 0.935], ["O", 0.4739, 0.3299, 0.7662], ["O", 0.7875, 0.4834, 0.7115], ["Y", 0.3335, 0.5374, 0.0602], ["O", 0.7235, 0.2822, 0.8076], ["O", 0.083, 0.5929, 0.7495], ["O", 0.7276, 0.0579, 0.8493], ["Y", 0.1623, 0.5204, 0.5935], ["Y", 0.6367, 0.3062, 0.4467], ["O", 0.4451, 0.2884, 0.4999], ["Y", 0.5669, 0.3013, 0.1436], ["O", 0.1188, 0.8357, 0.6901], ["La", 0.2934, 0.7917, 0.553], ["O", 0.5543, 0.5762, 0.7362], ["O", 0.9414, 0.8844, 0.3956], ["La", 0.6336, 0.4512, 0.8718], ["O", 0.9633, 0.5365, 0.0161], ["O", 0.4514, 0.0048, 0.4239], ["Y", 0.0222, 0.7078, 0.0862], ["O", 0.9113, 0.6453, 0.2318], ["O", 0.9668, 0.1645, 0.579], ["O", 0.6989, 0.9275, 0.4306], ["O", 0.3091, 0.6041, 0.6779], ["O", 0.5505, 0.1179, 0.1474], ["O", 0.8664, 0.7001, 0.7146], ["Y", 0.3407, 0.1258, 0.5288], ["O", 0.081, 0.465, 0.4202], ["O", 0.7113, 0.6051, 0.9814], ["O", 0.1403, 0.7774, 0.2285], ["O", 0.4577, 0.9068, 0.1358], ["O", 0.6954, 0.8779, 0.1823], ["Y", 0.3425, 0.0117, 0.8154], ["Y", 0.5599, 0.9026, 0.5545], ["Y", 0.1263, 0.2624, 0.8011], ["Y", 0.0758, 0.3892, 0.0813], ["O", 0.0087, 0.1028, 0.8304], ["Y", 0.9681, 0.7719, 0.5675], ["Y", 0.8647, 0.2083, 0.2056], ["O", 0.1942, 0.6629, 0.0079], ["Y", 0.798, 0.52, 0.1232], ["O", 0.3679, 0.8308, 0.7379], ["Y", 0.5966, 0.1595, 0.7464], ["O", 0.2146, 0.3908, 0.9365], ["O", 0.5989, 0.4948, 0.5092], ["Y", 0.8515, 0.2022, 0.9239], ["Y", 0.5105, 0.5909, 0.359], ["O", 0.8296, 0.6656, 0.4715], ["Y", 0.1959, 0.6107, 0.3206], ["O", 0.3683, 0.2688, 0.146], ["O", 0.7078, 0.1693, 0.323], ["O", 0.2091, 0.4647, 0.1967], ["O", 0.8189, 0.0838, 0.0693], ["O", 0.0051, 0.2212, 0.0579], ["O", 0.2461, 0.1418, 0.9436], ["Y", 0.2968, 0.8114, 0.1074], ["O", 0.481, 0.1085, 0.9186], ["O", 0.4705, 0.0427, 0.6647], ["O", 0.3323, 0.519, 0.4389], ["Y", 0.4449, 0.4652, 0.6229], ["Y", 0.5909, 0.7423, 0.0933], ["La", 0.0748, 0.0193, 0.0031], ["O", 0.2315, 0.1149, 0.6995], ["Y", 0.7956, 0.7837, 0.3202], ["O", 0.1331, 0.6887, 0.489], ["O", 0.9771, 0.1221, 0.3374], ["Y", 0.6489, 0.0104, 0.0176]]}, "run_times": ["r²SCAN and HSE06 on the channel's crystal in our DFT code (4 atoms): 11 s on 16 vCPUs (Intel Xeon).", "melt, quench and vibrations of the glass with PET-MAD, 6 runs (100 atoms): 885 to 1,551 s each on 4 vCPUs (AMD EPYC, Intel Xeon).", "r²SCAN relaxation of the glass in our DFT code, 6 runs (100 atoms): 104 to 495 s each on 16 vCPUs (AMD EPYC, Intel Xeon).", "levels of the glass in our DFT code, once with HSE06 and twice with dielectric-dependent PBE0, 6 runs (100 atoms): 211 to 516 s each on 16 vCPUs (AMD EPYC, Intel Xeon).", "melt and quench of the insulator on the channel with PET-MAD, 10 runs (277 atoms): 616 to 2,309 s each on 16 vCPUs (AMD EPYC, Intel Xeon).", "r²SCAN relaxation of the stack in our DFT code, 10 runs (367 atoms): 325 to 949 s each on 16 vCPUs (AMD EPYC, Intel Xeon)."]}